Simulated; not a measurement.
{"formula": "Cs2PSe5", "space_group": "P-1", "property": "electronic permittivity and Born charges", "method": {"name": "HSE06 perturbation theory, with the ions held, on the structure from r²SCAN+rVV10", "program": "dft", "known_error": "In our tests of HSE06 on 19 crystals without moments, the electronic permittivity was typically 2% from the measured one, and at worst 35% too low."}, "notes": ["The indices and the reflectance, at normal incidence, hold well below the gap and above the vibrations, and the polarisability is by Clausius and Mossotti's relation. A single permittivity is a mean over directions, and the single index and the reflectance follow from the mean electronic permittivity. The principal indices are listed lowest first, and the birefringence is their spread.", "Tensors have x along a and y in the plane of a and b, and a Born tensor is that of the atom at its site's listed position, with a row for each direction of the field. An element's sites are numbered in the structure's order.", "The structure's stability wasn't tested in HSE06.", "The remaining notes are on the crystal's structure and ground state.", "The gap in r²SCAN+rVV10 is typically 20 to 30% too narrow, by our tests."], "caution": "Some of these results are doubtful; see the notes after them.", "structure": {"cell": {"a": 7.371, "b": 7.434, "c": 10.161, "alpha": 85.92, "beta": 88.45, "gamma": 86.04}, "sites": [["Cs", "2i", 0.1954, 0.3562, 0.361], ["Cs", "2i", 0.2176, 0.7789, 0.9676], ["P", "2i", 0.2514, 0.2886, 0.7799], ["Se", "2i", 0.0198, 0.1648, 0.7061], ["Se", "2i", 0.2708, 0.276, 0.9956], ["Se", "2i", 0.3069, 0.5421, 0.6732], ["Se", "2i", 0.4006, 0.8936, 0.4586], ["Se", "2i", 0.4897, 0.908, 0.2383]], "relaxed_in": "r²SCAN+rVV10", "starting_structure": "a calculated one from the Materials Project"}, "values": {"electronic_permittivity": 4.39, "refractive_index": 2.1, "principal_refractive_indices": [2.02, 2.06, 2.203], "birefringence": 0.183, "reflectance_below_the_gap": 0.125, "electronic_polarisability_Å3_per_formula_unit": 35.1, "electronic_permittivity_tensor": [[4.2, 0.04, -0.16], [0.04, 4.21, 0.19], [-0.16, 0.19, 4.76]], "born_charges_e": [{"site": "Cs1", "mean": 1.38, "tensor": [[1.39, -0.16, 0.11], [-0.11, 1.32, -0.04], [0.09, 0.02, 1.42]]}, {"site": "Cs2", "mean": 1.3, "tensor": [[1.24, 0.03, -0.13], [0, 1.33, 0.1], [-0.08, 0.04, 1.32]]}, {"site": "P", "mean": 2.27, "tensor": [[2.31, 0.35, 0.51], [0.01, 2.34, -0.52], [-0.06, 0.18, 2.15]]}, {"site": "Se1", "mean": -1.41, "tensor": [[-1.91, -0.56, -0.36], [-0.22, -1.26, 0.04], [0, -0.09, -1.06]]}, {"site": "Se2", "mean": -1.65, "tensor": [[-1.16, 0.09, 0.11], [0.2, -1.18, -0.2], [0.23, -0.41, -2.63]]}, {"site": "Se3", "mean": -1.34, "tensor": [[-1.06, -0.12, -0.12], [-0.22, -1.83, 0.4], [0.04, 0.14, -1.12]]}, {"site": "Se4", "mean": -0.07, "tensor": [[-0.1, 0.24, 0.34], [0.08, 0.09, -0.02], [0.08, 0.02, -0.22]]}, {"site": "Se5", "mean": -0.46, "tensor": [[-0.72, 0.13, -0.47], [0.26, -0.81, 0.23], [-0.3, 0.1, 0.13]]}]}, "ground_state": {"method": "r²SCAN+rVV10", "program": "dft", "energy_above_hull_meV_per_atom": 1, "magnetic_order": "none"}, "notes_on_the_results": {"notes": ["Those differ slightly, which adds to the error of any difference between the runs, and can by itself fail a check.", "The field's first k-mesh was too coarse, so HSE06's response is from a finer one."]}, "run_times": {"this_property": ["HSE06 single point (16 atoms, 8 k-points): 14 s on 16 vCPUs (AMD EPYC).", "HSE06 DFPT permittivity and Born charges with their ground state (16 atoms, 8 k-points): 12 min on 32 vCPUs (Intel Xeon).", "r²SCAN DFPT permittivity and Born charges with their ground state (16 atoms, 8 k-points): 2.2 min on 16 vCPUs (Intel Xeon).", "r²SCAN DFPT permittivity and Born charges with their ground state (16 atoms, 32 k-points, further k-points of its own for the field's response): 3.5 min on 16 vCPUs (Intel Xeon).", "HSE06 DFPT permittivity and Born charges with their ground state (16 atoms, 32 k-points, further k-points of its own for the field's response): 10 min on 32 vCPUs (Intel Xeon).", "Together these used 13 vCPU-hours."]}}